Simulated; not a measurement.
{"formula": "Na2Mn(SO4)2", "space_group": "C2/c", "property": "magnetic ordering temperature, exchange couplings and magnons", "method": {"name": "r²SCAN+U (U = 1.7 eV on Mn) fit to collinear orders' energies, with a classical Monte Carlo", "program": "The DFT code and UppASD 6.0.2", "known_error": "On oxides and fluorides with a U it was mostly too low, and came within a quarter of the measured ordering temperature for 7 of 9 in our first test but only 1 of 11 in a second, where it gave 0.1 to 2 times the measured one, and it was far too high for a ferromagnetic iodide."}, "notes": ["The couplings are from the energies of collinear orders, with the relaxed crystal held. 16 runs were made, in cells of up to 52 atoms. The k-meshes have 16 to 32 points.", "The magnons are from linear spin-wave theory without anisotropy.", "The Curie–Weiss temperature is much rougher than an ordering temperature, and can have the wrong sign where couplings compete.", "A coupling's neighbours are the number of such pairs that an atom of its first site has, on average.", "With the same couplings, quantum spins S would have mean-field and Curie–Weiss temperatures (S + 1)/S times as large as these classical ones.", "With a U the couplings and magnons may still be too strong. Classical spins order too low, which can hide that in the temperature.", "The remaining notes are on the crystal's structure and ground state.", "In our tests on oxides of divalent Mn or Ni, the gap in r²SCAN with a U was mostly too narrow, by up to 1.8 eV.", "r²SCAN+U can choose the wrong magnetic order, or give one to a crystal that really has none."], "values": {"neel_temperature_K": 8.2, "mean_field_temperature_K": 12, "curie_weiss_temperature_K": -13, "model_keeps_the_order": true, "magnon_bandwidth_meV": 1.3, "fastest_magnon_speed_km_per_s": 0.89, "slowest_magnon_speed_km_per_s": 0.4, "mean_spins_with_what_they_induce_μB": {"Mn": 5.0}, "chief_couplings": [{"pair": "Mn–Mn", "distance_Å": 4.52, "neighbours": 2, "spins": "parallel", "J_meV": -0.06}, {"pair": "Mn–Mn", "distance_Å": 5.68, "neighbours": 2, "spins": "opposed", "J_meV": -0.87}, {"pair": "Mn–Mn", "distance_Å": 6.47, "neighbours": 4, "spins": "opposed", "J_meV": -0.38}, {"pair": "Mn–Mn", "distance_Å": 7.29, "neighbours": 2, "spins": "opposed", "J_meV": 0.0}, {"pair": "Mn–Mn", "distance_Å": 8.11, "neighbours": 2, "spins": "parallel", "J_meV": 0.0}, {"pair": "Mn–Mn", "distance_Å": 8.13, "neighbours": 2, "spins": "parallel", "J_meV": 0.0}]}, "structure": {"cell": {"a": 10.067, "b": 8.132, "c": 8.676, "beta": 116.68}, "sites": [["Na", "8f", 0.137, 0.0532, 0.4404], ["Mn", "4e", 0, 0.5789, 0.25], ["S", "8f", 0.1901, 0.2865, 0.1872], ["O", "8f", 0.1111, 0.1277, 0.141], ["O", "8f", 0.1464, 0.3949, 0.0357], ["O", "8f", 0.1464, 0.2389, 0.7308], ["O", "8f", 0.1543, 0.369, 0.3173]], "relaxed_in": "r²SCAN+U (U = 1.7 eV on Mn)", "starting_structure": "a measured one from the Crystallography Open Database"}, "ground_state": {"method": "r²SCAN+U", "program": "dft", "energy_above_hull_meV_per_atom": 1, "magnetic_order": "antiferromagnetic"}, "notes_on_the_results": {"notes": ["They are fitted to E = −Σ J e·e over pairs of unit vectors, so a positive J favours parallel spins. There are 7 couplings, out to 8.7 Å, which take in those of longer bonds. Of the couplings, 1 is too small to tell from none, and taken as none. The fit has no separate term for one bond within that reach. The fit misses the energies by 0.00 meV per spin, where those energies span 3.3 meV per spin.", "All of one atom's couplings add up to: Mn +3.15 meV. In such a sum each counts as positive where it favours this order. In the model, parallel spins lie 3.3 meV per spin above this order, with the structure held.", "In the model this order is stable against every small turn, so no spiral, canting or other order lies lower."]}, "run_times": {"this_property": ["r²SCAN+U single point, 16 runs (spin-polarised): from 10 s (26 atoms, 32 k-points) to 22 s (52 atoms, 16 k-points) on 16 vCPUs (AMD EPYC), summing to 4.5 min.", "UppASD, classical Heisenberg Monte Carlo temperature scan with the model's ground state and spin waves (4 spins and 28 couplings per cell, supercells of some thousands of spins): 15 s on 16 vCPUs (Intel Xeon).", "Together these used 76 vCPU-minutes."]}}